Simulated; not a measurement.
{"step": "SiBr4* → SiBr3* + Br*", "face": "Mo(110)", "about": "Part of a network of reactions for the thermal atomic layer deposition of Mo on itself. The slab was cut from the crystal at rev-vdW-DF2's lattice (a = 3.149 Å), and is 6.7 Å thick, with its lowest 50% of atoms held. In rev-vdW-DF2's tests of this slab with Cl, CO and an adatom, a finer k-mesh than the energies' moved an energy of adsorption by up to 0.03 eV (1.5%), a wider cell (where the site was the same) by 0.02 eV (0.8%), and more held layers by 0.02 eV (0.9%), where the percentages are of those energies' mean size. ", "method": "Plane-wave PAW DFT in our DFT code. rev-vdW-DF2 made the structures and vibrations, from starts that learned potentials proposed, and r²SCAN+rVV10, optB88-vdW and RPBE are single points on those structures. optB88-vdW is close kin to rev-vdW-DF2, so their agreement shows little, and RPBE has no dispersion, so it binds large fragments too weakly. A star marks what is adsorbed. Each fragment is alone in its cell on a clean face, where a film that grows is crowded and rough. Energies are electronic, with no zero-point energy unless they say so. The slab is Mo64, with its lowest 32 atoms held, in a cell of 1.12 nm² by 25 Å, with a dipole correction. Its k-mesh is 2×2 shifted for structures and 3×3 for energies, which are extrapolated from a Gaussian smearing of 0.2 eV. Each energy had a search for lower electronic states. rev-vdW-DF2's also tested for a magnet, and the other methods have spin only where it found one. Wavenumbers are with the slab held still, so by the reduced mass the stretch of a bond to one of its atoms is too low, by up to about half where that atom is much the lighter. Reactants and products are each at their lowest found, and apart, from runs that aren't among those timed here. For a metal complex that any cycle doses, a whole silane, H2, O2, O3 and N2O, that is only among the forms in which it lands from the gas. Free molecules and solids were relaxed in rev-vdW-DF2 too, in cells and meshes of their own, and each method has one cutoff for them and the slab. Atoms count as bonded within 1.22 times the sum of their covalent radii plus 0.1 Å, and hollows of different stacking aren't told apart.", "search": "The learned potential PET-MAD began 18 scans and 40 guesses with the bonds half made, and refined the lowest. DFT tried 1 of the lowest paths, and a lower one may exist. Moves between sites and conformers are taken to be faster than the step. One calculator jumped between all these structures, which is the likely cause of any warning on its trajectory's energy.", "known_errors": ["Against 15 barriers of small molecules on Ru, Rh, Ir and NiAl, derived from measurements (three are those of functionals that match molecular beams, one of them RPBE), the mean absolute error was 0.41 eV (46% of the mean size) in rev-vdW-DF2, 0.50 (55%) in r²SCAN+rVV10, 0.35 (39%) in optB88-vdW and 0.16 (18%) in RPBE. On average rev-vdW-DF2 put the 7 from the gas 0.56 eV (77%) too low, the 5 splittings on the surface 0.29 eV (31%) too low and the 3 recombinations 0.28 eV (22%) too high. In rev-vdW-DF2, 29 differences between them of over 0.2 eV (0.87 on average) were 58% off, and 86% had the right sign. So rev-vdW-DF2 missed our pass mark (0.2 eV and 25%, with differences under 50% off and 85% right in sign). RPBE met it. Trends between faces are barely tested. No measured case had a halogen, a precursor or a large ligand, or was on Mo or a silicide.", "A random 162 steps were searched again on PET-MAD alone, about three times as hard and from another seed. In rev-vdW-DF2 its top was over 0.1 eV lower (about 14% of a typical barrier) in 24, and that much higher in 11. Only 10 of the lower ones were converged saddles that lead to the products, and those were at most 0.5 eV lower.", "As a test of the program alone, VASP made r²SCAN+rVV10 single points on the same structures for 1099 steps of smaller fragments without spin. Its barriers differed from our DFT code's by a mean 0.004 eV (0.6% of their mean size), and by at most 0.03."], "outcome": "On the lowest proposed path DFT found no saddle, and its start relaxed straight to the products. The top is no stationary point: DFT relaxed it with its reacting coordinates held where PET-MAD's path was highest, and with springs on any other bond within the adsorbate that was about to part. Its distances from the slab were held too, as a first relaxation slid away from that point or was otherwise unsound.", "in_rev-vdW-DF2": {"apart": {"Br*": "Br to 3 Mo", "SiBr3*": "Br to 3 Mo; Br to 2 Mo; Br to 1 Mo"}, "along_the_path": {"top": {"eV_against_the_top_on_the_structures_mesh": 0.0, "parting_Si2–Br4_Å": 2.3, "bonded": "Br to 1 Mo"}, "after": {"eV_against_the_top_on_the_structures_mesh": -5.82, "parting_Si2–Br4_Å": 3.5, "bonded": "Si to 4 Mo; Br to 3 Mo (×3)"}}, "at_the_top": {"bonds_to_the_slab_Å": {"Br4–Mo(s)": [2.71]}, "own_bonds_Å": {"Br1–Si2": 2.21, "Si2–Br3": 2.22, "Si2–Br4": 2.3, "Si2–Br5": 2.23}, "bader_charge_e": -0.17, "bader_charges_e": {"Br1": -0.61, "Si2": 2.31, "Br3": -0.63, "Br4": -0.61, "Br5": -0.63}, "work_function_eV": {"clean": 4.84, "with_it": 4.34}, "d_band_centre_of_the_bonded_atoms_when_clean_eV": -0.21, "largest_move_of_a_slab_atom_Å": 0.06, "wavenumbers_cm-1": "17i 6i 5i 13 21 50 69 95 107 109 127 186 395 440 464", "structure_Å": "Br1 0.00 0.00 6.14; Si2 0.37 0.68 4.07; Br3 -0.40 2.73 3.74; Br4 -0.76 -0.76 2.67; Br5 2.53 0.58 3.55; Mo(s) -0.33 -0.17 0.06"}}, "notes": ["SiBr4* has no energy, as it relaxed to SiBr* + 3 Br*.", "Past the top further bonds part, to give SiBr* + 3 Br*, so the path doesn't end at the equation's products, and any backward rate follows only from detailed balance."], "doubts": ["Some of these results are doubtful; see the notes after them."], "notes_on_the_results": {"doubts": ["On PET-MAD the molecule broke as it landed in 106 of 112 tries, so it probably also has a faster way to split than this one."]}, "run_times": ["a search for a fragment's poses with the learned potential PET-MAD (69 atoms): 445 s on 16 vCPUs (AMD EPYC).", "a search for a step's saddles with the learned potential PET-MAD (69 atoms): 854 s on 16 vCPUs (AMD EPYC).", "rev-vdW-DF2 search for a saddle and its ends in our DFT code, with the learned potential PET-MAD choosing the steps (69 atoms): 964 s on 16 vCPUs (Intel Xeon).", "rev-vdW-DF2 relaxation of a slab in our DFT code (64 atoms): 29 s on 16 vCPUs (AMD EPYC).", "rev-vdW-DF2 single point on a slab in our DFT code, with a search for lower electronic states, 3 runs (64 to 69 atoms): 20 to 281 s each on 16 vCPUs (AMD EPYC).", "r²SCAN+rVV10 single point on a slab in our DFT code, with a search for lower electronic states, 2 runs (64 to 69 atoms): 152 to 166 s each on 16 vCPUs (AMD EPYC).", "optB88-vdW single point on a slab in our DFT code, with a search for lower electronic states, 2 runs (64 to 69 atoms): 41 to 150 s each on 16 vCPUs (AMD EPYC, Intel Xeon).", "RPBE single point on a slab in our DFT code, with a search for lower electronic states, 2 runs (64 to 69 atoms): 45 to 134 s each on 16 vCPUs (AMD EPYC, Intel Xeon).", "rev-vdW-DF2 relaxation of a held top in our DFT code, with the learned potential PET-MAD choosing the steps (69 atoms): 88 s on 16 vCPUs (Intel Xeon).", "rev-vdW-DF2 force constants of an adsorbate by finite differences in our DFT code (69 atoms): 804 s on 16 vCPUs (Intel Xeon)."]}